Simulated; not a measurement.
{"formula": "Rb3Mn2O8", "space_group": "R-3m", "property": "magnetic ground state among collinear orders", "method": {"name": "r²SCAN+U (U = 1.7 eV on Mn)", "program": "dft", "known_error": "On oxides and halides with a U in our tests, it told rightly whether a magnet has a net moment or is an antiferromagnet in 158 of 184, missed measured ordered moments by 0.3 μB on average, and gave an order to 10 of 11 that really have none. Its competing phases and elements may have used any of our builds. Put on one zero, their energies agreed within 0.13 meV per atom in nine of ten, but about one magnetic run in fifty ended in another state."}, "notes": ["The moments are spins alone, and a site's is that within a sphere whose radius is about 0.4 of its atom's shortest bond.", "The polarisation is averaged over about 0.1 eV."], "caution": "Some of these results are doubtful; see the notes after them.", "structure": {"cell": {"a": 5.916, "c": 22.099}, "sites": [["Rb", "3a", 0, 0, 0], ["Rb", "6c", 0, 0, 0.2048], ["Mn", "6c", 0, 0, 0.4087], ["O", "6c", 0, 0, 0.3358], ["O", "18h", 0.1488, 0.8512, 0.5665]], "relaxed_in": "r²SCAN+U (U = 1.7 eV on Mn)", "starting_structure": "a guess, made by putting other elements into another crystal's structure, and relaxing or resizing it with learned potentials"}, "values": {"magnetic_order": "ferromagnetic", "kind_of_order_is_decided_in_this_method": false, "net_moment_μB_per_formula_unit": 1.0, "magnetisation_T": 0.052, "site_moments_μB": {"Mn": 0.49}, "spin_polarisation_at_fermi_level_percent": 100, "whole_band_gap_of_the_insulating_spin_eV": 2.61, "list_of_orders": [{"order": "parallel spins", "energy_meV_per_magnetic_atom": 0}, {"order": "spins opposed in none of the Mn–Mn pairs at 4.03 Å, none at 4.75 Å and half at 4.78 Å", "energy_meV_per_magnetic_atom": 1.5}, {"order": "spins opposed in none of the Mn–Mn pairs at 4.03 Å, all at 4.75 Å and half at 4.78 Å", "energy_meV_per_magnetic_atom": 1.9}, {"order": "spins opposed in none of the Mn–Mn pairs at 4.03 Å, none at 4.75 Å and all at 4.78 Å", "energy_meV_per_magnetic_atom": 2.5}, {"order": "spins opposed in all of the Mn–Mn pairs at 4.03 Å, none at 4.75 Å and none at 4.78 Å", "energy_meV_per_magnetic_atom": 23}]}, "ground_state": {"method": "r²SCAN+U", "program": "dft", "energy_above_hull_meV_per_atom": 24}, "notes_on_the_results": {"notes": ["By their coarse meshes of k-points, the list's energies can be several meV off.", "The magnetic order is undecided, since the lowest states are too close to rank with confidence. One of them has opposed spins and no net moment, and the values are for another.", "This is the lowest state found from 19 collinear starts. The list's distances and energies, per Mn, are from rougher runs with fewer k-points, on the structure relaxed from parallel spins. With the two compared states relaxed and with the full k-points, the best other state lies 1.5 meV per Mn higher. The list leaves out further states, from +3.2 up.", "In its magnetic order, a distortion strains the crystal by up to 0.3%, which is averaged out in the structure that is given.", "The electrons with a U may settle in several states, and this is the lowest that a search found in this cell. A run that starts from free atoms' orbitals, with high parallel spins, ends instead in another metallic state. That lies 4 meV per atom above the lowest state that a search of the orbitals finds, with both on a starting guess that a learned potential had relaxed and DFT hadn't.", "It is a half-metal, with its gap in the minority spin.", "The crystal comes out as a metal with its U, which suits insulators: a U favours moments, and an order of charges or orbitals that would open a gap can be missed."]}}